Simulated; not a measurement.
{"material": "amorphous Ge₃₉Sb₂₃S₃₈", "family": "selector and phase-change alloys", "design": {"base": "Ge", "second": "Sb", "second_percent": 23, "third": "S", "third_percent": 38, "fourth": null, "fourth_percent": 0}, "nominal_atomic_percent": {"Ge": 39.0, "S": 38.0, "Sb": 23.0}, "method": "One cell of this glass, which learned potentials quenched from the melt and DFT then relaxed. One cell's values scatter about the glass's. The melts were cooled under a load, which was chosen to bring six trial glasses near their measured densities. So fast a quench leaves more disorder than a real glass has, and the composition may really crystallise or unmix. VASP then calculated the cells in r²SCAN+rVV10 at one k-point, without spin. A cell counts as relaxed if no force is over 0.15 eV/Å. A learned potential proposes how the ions follow a strain or a field, and directions in which it slides are pinned. That can leave one cell's modulus a fifth too high. The moduli are Voigt's averages, an upper bound. Neighbours are counted within 0.4 Å of the sum of their covalent radii but not across four-membered rings, and their means are over the atoms. The mean bond length averages each kind of bond's median. The formation energy is from the elements' crystals and molecules, whose runs had their own cutoff and k-meshes, with no correction. The electrons' responses are plain r²SCAN's. The spectrum is of independent electrons on a finer mesh, with the empty bands raised by HSE06's shift. Tauc's line is fitted where α is 100,000 to 400,000 per cm. The index is at 1550 nm, from that spectrum alone. The index leaves out the defects' absorption, below the Tauc gap or under 0.25 eV in r²SCAN. A nearly gapless cell's index can be a fifth from the others'.", "check_against_measurements": {"summary": "Against measurements on chalcogenide films and glasses, this method's mean error, and its root-mean-square error in a change, were: density 3% low and 4% (32 cases, and 1 with no value); Young's modulus 14% low and 20% (32 cases); index 7% high and 11% (18 cases); dielectric constant κ 4% high and 24% (8 cases, and 2 with no value); Tauc gap 22% low and 29% (27 cases). Over amorphous materials of all sorts, they were 1% high and 2% for 50 bond lengths, and 1% high and 13% for 53 coordination numbers. Between like materials the Tauc gap did no better than predicting no change. There were too few cases to judge dielectric constant κ. No formation energy or thermal conductivity was compared.", "properties": {"density": {"bar": "met", "least_change_taken_as_resolved": "10%"}, "Young's modulus": {"bar": "missed, with an error in a change of 20%, against a bar of 13% and 44% for predicting no change", "least_change_taken_as_resolved": "22%"}, "refractive index": {"bar": "missed, with an error in a change of 11%, against a bar of 3.5% and 22% for predicting no change", "least_change_taken_as_resolved": "13%"}, "mean bond length": {"bar": "missed, with an error in a change of 2.7% among films, against a bar of 2% and 22% for predicting no change", "least_change_taken_as_resolved": "4%"}, "mean coordination number": {"bar": "missed, with an error in a change of 13% (15% among films), against a bar of 10% and 69% for predicting no change", "least_change_taken_as_resolved": "17%"}}, "failed": {"Tauc gap, between like materials": "an error in a change of 29%, against a bar of 9% and 24% for predicting no change"}}, "atoms_in_the_cell": {"Ge": 40, "S": 39, "Sb": 24}, "density_g_per_cm3": 4.498, "youngs_modulus_gpa": 40.815, "mean_coordination": 3.049, "mean_bond_length_angstrom": 2.478, "formation_energy_ev_per_atom": -0.082, "bulk_modulus_gpa": 28.703, "shear_modulus_gpa": 16.158, "failures": [], "structure_from_the_learned_potential": {"cubic_cell_side_angstrom": 13.782, "positions_angstrom": {"Ge": [[8.807, 7.579, 4.999], [11.377, 6.232, 7.625], [11.991, 3.928, 5.01], [12.748, 9.814, 1.397], [7.34, 0.411, 3.368], [12.254, 2.051, 12.624], [5.806, 4.54, 11.89], [1.243, 6.233, 9.186], [3.386, 9.003, 4.716], [0.324, 8.729, 7.247], [0.471, 1.586, 9.157], [6.815, 0.83, 10.938], [0.674, 2.343, 11.57], [8.276, 6.091, 1.1], [9.513, 7.377, 8.976], [4.894, 4.006, 1.888], [9.705, 11.051, 9.842], [0.941, 11.197, 5.028], [10.234, 12.283, 6.022], [4.636, 9.02, 10.261], [3.064, 7.826, 11.832], [13.725, 3.278, 1.874], [0.248, 11.488, 10.282], [11.93, 0.64, 9.55], [12.102, 0.445, 6.314], [3.897, 2.185, 6.925], [11.061, 4.16, 12.726], [1.393, 8.905, 1.159], [4.883, 1.881, 0.562], [4.619, 0.851, 9.779], [6.068, 8.33, 3.036], [7.276, 8.07, 8.022], [0.295, 3.966, 6.384], [3.103, 5.619, 0.838], [2.804, 8.551, 7.039], [7.236, 0.773, 7.401], [5.921, 3.17, 4.049], [6.953, 10.407, 6.99], [5.58, 4.03, 6.404], [11.884, 11.637, 2.881]], "S": [[0.274, 8.258, 9.451], [5.01, 0.134, 7.541], [10.311, 4.823, 6.228], [7.376, 2.964, 7.408], [1.188, 9.187, 4.067], [7.973, 13.322, 5.63], [4.357, 7.145, 3.998], [10.776, 1.552, 7.859], [2.875, 12.246, 5.355], [5.086, 1.026, 3.999], [1.648, 5.599, 5.579], [8.126, 13.725, 9.299], [8.014, 2.607, 3.523], [5.711, 7.216, 9.463], [2.521, 5.806, 10.997], [8.827, 6.01, 10.63], [1.246, 8.828, 12.608], [13.603, 10.909, 6.925], [0.165, 12.577, 12.432], [3.492, 2.68, 9.152], [7.359, 6.453, 6.482], [1.496, 6.766, 1.971], [4.384, 7.156, 13.53], [7.467, 6.398, 3.226], [12.443, 7.625, 6.195], [13.677, 12.69, 3.774], [10.706, 0.906, 11.433], [9.361, 10.612, 7.432], [7.326, 9.491, 4.809], [10.531, 10.706, 4.404], [11.475, 1.791, 4.515], [7.639, 2.891, 11.514], [3.578, 10.048, 8.528], [11.112, 8.29, 1.732], [1.429, 13.257, 9.138], [6.645, 4.568, 0.431], [10.699, 8.897, 10.143], [11.858, 12.15, 9.302], [4.276, 2.768, 12.344]], "Sb": [[12.115, 10.531, 12.718], [2.186, 2.869, 3.257], [9.759, 3.734, 10.436], [3.105, 11.023, 1.213], [8.287, 10.163, 1.308], [0.989, 4.385, 13.358], [12.219, 5.283, 2.72], [6.213, 11.043, 11.072], [7.92, 8.119, 13.114], [4.481, 11.228, 3.747], [12.71, 6.057, 12.065], [10.432, 13.609, 1.843], [1.435, 1.602, 5.837], [2.977, 0.483, 1.762], [3.243, 5.977, 7.432], [5.905, 11.39, 0.111], [2.018, 0.371, 12.746], [9.715, 11.994, 13.298], [12.987, 0.853, 1.032], [13.059, 4.488, 8.856], [10.795, 8.049, 13.016], [9.994, 4.035, 1.378], [7.026, 0.281, 13.688], [3.403, 12.473, 10.726]]}}, "structure_relaxed_by_dft": {"cubic_cell_side_angstrom": 13.774, "positions_angstrom": {"Ge": [[8.822, 7.552, 4.914], [11.286, 6.154, 7.614], [11.991, 3.966, 4.907], [12.637, 9.758, 1.294], [7.191, 0.397, 3.318], [12.355, 2.106, 12.595], [6.016, 4.458, 11.832], [1.165, 6.242, 9.228], [3.366, 8.88, 4.69], [0.284, 8.732, 7.278], [0.668, 1.451, 9.114], [6.895, 0.767, 10.971], [0.81, 2.276, 11.541], [8.478, 6.192, 1.02], [9.411, 7.25, 8.914], [5.045, 4.125, 1.777], [9.669, 11.081, 9.719], [0.932, 11.122, 4.996], [10.152, 12.29, 5.938], [4.652, 8.932, 10.2], [3.105, 7.802, 11.792], [0.034, 3.31, 1.87], [0.092, 11.327, 10.448], [12.038, 0.626, 9.466], [12.089, 0.448, 6.205], [3.866, 2.299, 6.998], [11.171, 4.24, 12.758], [1.435, 8.915, 1.114], [4.864, 1.961, 0.575], [4.671, 1.0, 9.892], [6.081, 8.225, 3.04], [7.231, 8.005, 7.965], [0.134, 4.005, 6.481], [3.173, 5.59, 0.791], [2.769, 8.52, 7.038], [7.156, 0.757, 7.378], [5.885, 3.333, 4.021], [6.917, 10.37, 6.986], [5.621, 4.142, 6.433], [11.893, 11.619, 2.816]], "S": [[0.279, 8.31, 9.491], [4.92, 0.21, 7.637], [10.264, 4.835, 6.099], [7.391, 2.937, 7.361], [1.157, 9.099, 4.04], [7.775, 13.275, 5.553], [4.392, 7.017, 4.075], [10.89, 1.621, 7.807], [2.887, 12.116, 5.439], [4.973, 1.11, 4.038], [1.482, 5.621, 5.601], [8.111, 13.662, 9.267], [7.927, 2.561, 3.47], [5.673, 7.096, 9.384], [2.559, 5.79, 10.954], [8.734, 5.962, 10.645], [1.345, 8.911, 12.558], [13.557, 10.909, 6.884], [0.125, 12.529, 12.521], [3.613, 2.852, 9.236], [7.355, 6.413, 6.389], [1.653, 6.767, 1.979], [4.447, 7.121, 13.464], [7.512, 6.308, 3.179], [12.325, 7.661, 6.277], [13.763, 12.622, 3.658], [10.829, 0.95, 11.366], [9.351, 10.565, 7.365], [7.288, 9.502, 4.802], [10.565, 10.675, 4.362], [11.452, 1.815, 4.427], [7.843, 2.733, 11.714], [3.676, 10.018, 8.458], [10.775, 8.414, 1.563], [1.551, 13.025, 9.166], [6.805, 4.582, 0.367], [10.674, 8.861, 9.951], [11.843, 12.126, 9.206], [4.323, 2.805, 12.332]], "Sb": [[11.927, 10.512, 12.634], [2.115, 3.119, 3.516], [9.822, 3.72, 10.473], [2.872, 11.306, 1.333], [8.606, 9.987, 1.404], [1.131, 4.34, 13.29], [12.228, 5.335, 2.572], [6.376, 10.698, 11.248], [7.67, 8.422, 12.933], [4.447, 11.152, 3.785], [12.868, 6.2, 12.389], [10.466, 13.671, 1.882], [1.339, 1.657, 6.086], [3.121, 0.724, 2.168], [3.134, 5.935, 7.446], [5.686, 11.215, 0.246], [1.984, 0.345, 12.892], [9.645, 12.047, 13.381], [13.021, 0.876, 1.03], [12.949, 4.506, 9.018], [10.504, 8.069, 12.465], [10.043, 3.936, 1.362], [6.814, 0.133, 0.016], [3.355, 12.668, 10.839]]}}, "run_times": ["melt and quench on a learned NEP in LAMMPS, and an anneal on PET-MAD-S 1.6, 6 runs (97 to 103 atoms): 1,040 to 1,227 s each on 4 vCPUs (AMD EPYC).", "r²SCAN+rVV10 relaxation in VASP, 6 runs (97 to 103 atoms): 541 to 1,371 s each on 16 vCPUs (AMD EPYC, Intel Xeon).", "r²SCAN response to a field in VASP, 4 runs (97 to 103 atoms): 2,335 to 5,264 s each on 16 vCPUs (AMD EPYC).", "r²SCAN+rVV10 force constants in VASP, with no result: 303 s on 16 vCPUs (AMD EPYC).", "r²SCAN+rVV10 elastic constants in VASP, 6 runs (97 to 103 atoms): 685 to 1,487 s each on 16 vCPUs (AMD EPYC, Intel Xeon).", "HSE06 levels in VASP, 4 runs (97 to 103 atoms): 114 to 211 s each on 16 vCPUs (AMD EPYC).", "r²SCAN optical spectrum in VASP, 4 runs (97 to 103 atoms): 364 to 1,165 s each on 16 vCPUs (AMD EPYC, Intel Xeon).", "r²SCAN+rVV10 force constants in VASP, 2 runs (103 atoms): 606 to 1,008 s each on 16 vCPUs (AMD EPYC)."]}